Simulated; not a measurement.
{"formula": "MgSiAs2", "space_group": "I-42d", "property": "Raman spectrum", "method": {"name": "harmonic modes at Γ, from force constants, Born charges and Raman tensors by perturbation theory in r²SCAN, with Placzek's formula for a powder's areas at 532 nm and 300 K, off resonance", "program": "The DFT code, with our own scripts for the modes, their symmetries and their areas", "known_error": "In our tests on 40 insulators, half of 110 measured Raman lines were met within 1.4%, and nine in ten within 7%."}, "notes": ["Strongest means of largest area. Widths aren't calculated, and a narrow line may stand taller.", "Stability away from Γ wasn't calculated.", "The remaining notes are on the crystal's structure and ground state.", "The gap in r²SCAN is typically 20 to 30% too narrow, by our tests."], "caution": "Some of these results are doubtful; see the notes after them.", "values": {"lines_allowed_by_symmetry": 13, "strongest_line_cm-1": null, "strongest_line_percent_of_area": null, "strongest_line_efficiency_1e-9_per_cm_per_sr": null, "total_efficiency_1e-9_per_cm_per_sr": null, "lines": [{"frequency_cm-1": 86, "symmetry": "E", "area_percent_of_strongest": null, "kinetic_energy_and_motion": "As 78%, Mg 19%"}, {"frequency_cm-1": 137, "symmetry": "B1", "area_percent_of_strongest": null, "kinetic_energy_and_motion": "As 57%, Mg 35%"}, {"frequency_cm-1": 139, "symmetry": "E", "area_percent_of_strongest": null, "kinetic_energy_and_motion": "As 78%, Si 17%"}, {"frequency_cm-1": 196, "symmetry": "A1", "area_percent_of_strongest": null, "kinetic_energy_and_motion": "As 100%"}, {"frequency_cm-1": 281, "symmetry": "E", "area_percent_of_strongest": null, "kinetic_energy_and_motion": "Mg 83%"}, {"frequency_cm-1": 286, "symmetry": "B1", "area_percent_of_strongest": null, "kinetic_energy_and_motion": "Mg 62%, As 38%"}, {"frequency_cm-1": 286, "symmetry": "E", "area_percent_of_strongest": null, "kinetic_energy_and_motion": "Mg 80%, As 20%"}, {"frequency_cm-1": 363, "symmetry": "B2", "area_percent_of_strongest": null, "kinetic_energy_and_motion": "Si 71%, As 29%; stretches Si–As"}, {"frequency_cm-1": 374, "symmetry": "E", "area_percent_of_strongest": null, "kinetic_energy_and_motion": "Si 81%, As 18%; stretches Si–As"}, {"frequency_cm-1": 392, "symmetry": "E", "area_percent_of_strongest": null, "kinetic_energy_and_motion": "Si 81%, As 19%; stretches Si–As"}], "other_lines_cm-1": [126, 265, 388], "optical_modes_by_where_symmetry_allows_them": {"Raman": "A1 + 3B1", "Raman and infrared": "3B2 + 6E", "neither Raman nor infrared": "2A2"}, "mean_electronic_permittivity": 8.71}, "structure": {"cell": {"a": 5.917, "c": 10.686}, "sites": [["Mg", "4a", 0, 0, 0], ["Si", "4b", 0, 0, 0.5], ["As", "8d", 0.2865, 0.25, 0.125]], "relaxed_in": "r²SCAN", "starting_structure": "a calculated one from the Materials Project"}, "ground_state": {"method": "r²SCAN", "program": "dft", "energy_above_hull_meV_per_atom": 0, "magnetic_order": "none"}, "notes_on_the_results": {"notes": ["Of the 13 lines, 10 are described in full.", "The program's own bound on the numerical error of the Raman tensors, in r²SCAN, stayed over a quarter of their largest entry on the meshes that were tried. That happens where the bands are light and the gap is narrow, and here the gap on the k-mesh is about 1.5 eV. So the lines' areas are unsettled, and nothing that rests on them counts as a value.", "By the unsettled areas, the line of largest area, at 139 cm⁻¹ and of symmetry E, has an efficiency of 735 × 10⁻⁹ per cm and steradian, and 39% of the area of all the transverse lines. Together, they have 1867 in the same unit.", "The Raman tensors hadn't settled with the k-points and the real-space grids. The DFT code bounds their error by 46% of the largest entry, and a strength goes as their square.", "With a least direct gap of only 1.52 eV in r²SCAN, the Raman strengths are rough, and in our test a gap of 1.2 eV gave ZnO the wrong strongest line. They grow fast as a gap narrows, so any error in the gap shows in them, and a laser of 2.33 eV that is near the real gap, or above it, gives other strengths, by resonance.", "Polar modes are given at their transverse frequencies, with only the Raman area that is scattered near those. Their longitudinal and oblique waves scatter at other frequencies, up to 415 cm⁻¹, and are left out of the lines, the total and the shares."]}, "run_times": {"this_property": ["r²SCAN DFPT Γ-point phonons, permittivity and Born charges with their ground state (8 atoms, 75 k-points, 144-point k-mesh for the field's response in a reduced basis): 3.8 min on 16 vCPUs (Intel Xeon).", "r²SCAN DFPT Raman tensors and χ⁽²⁾ with their ground state, 2 runs (8 atoms, 6×6×6 k-mesh for the field's response in a reduced basis): 10 min (4×4×4 k-mesh) and 11 min (6×6×6 k-mesh) on 16 vCPUs.", "Together these used 6.8 vCPU-hours."]}}